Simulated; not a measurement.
{"material": "CuBe2", "space_group": "Fd-3m (227)", "method": "Plane-wave PAW DFT in our DFT code, on a perfect, fully ordered crystal, which may really be disordered, or stable only at another pressure or temperature. The main method, r²SCAN, relaxed it at 0 K within its space group, and searched its primitive cell for a lower electronic or magnetic state. Its Fermi surface is in r²SCAN, PBEsol, LAK (the meta-GGA of Lebeda, Aschebrock and Kümmel) and HSE06, all from that structure and any moments, with no further search. Spin–orbit coupling is left out unless it's named. The interpolated bands were cut into sheets at a row of energies, for a thermal mean at 295 K, and Chambers's formula was summed over the electrons' semiclassical orbits on them, without magnetic breakdown. Except in any section on phonons, the scattering isn't calculated. Every state is assumed to have either the same mean free path λ or the same relaxation time, whose size then cancels from the weak-field Hall coefficient.", "definitions": "The Hall tensor R is that of E = (R B) × J, and is negative for electrons. Its mean is a third of its trace. The Hall density is 1/|eR|, from that mean, and counts the carriers only for a single round pocket. ρλ is the resistivity times an equal path, and its mean is that of the mean conductivity. The Hall mobility is the size of the mean R over the mean resistivity, so in an anisotropic metal it mixes directions. It's left out where the anisotropy is extreme, or puts it above the mobility for every choice of axes. The ballistic conductance is per area of the named plane. x lies along a, y in the plane of a and b, and z at right angles to both.", "tests": "Our tests, as shares of a Hall tensor's largest component (or of 0.5e-10 m³/C, if that is more), for assumed scattering: in the main method, finer meshes and sheets moved about 4,000 metals' tensors at 0 K by a median 0.3%, about one in 100 by over 10%, and the worst by 56%. Our own sum over the triangles stands in for the orbits where the usual sheets failed, where ρλ differs over tenfold between directions, or where the tensors at 0 and 295 K lie very far apart. In PBEsol, VASP with BoltzTraP2 repeated 131 cells of up to 8 atoms within a median 2.5% for equal paths and 5% for equal times, though a tenth were over about 20% off, and the worst 73%. The finer settings moved the mean transverse magnetoresistance at 100 T nm by a median 0.3% of itself and up to 20%, where it's over 0.001%. HSE06's k-mesh is twice as coarse as the others', and neither it nor the phonons' meshes were tested.", "lab_check": "Our Hall coefficients missed their lab check, which was fixed beforehand for equal paths. In 15 nonmagnetic compounds at room temperature, two of them silicides and none an aluminide, the main method's differed from the measured ones by a median 59%, with one sign wrong, and 5 of 14 elements' signs were wrong too. For equal times the compounds' differed by 57%, with no sign wrong. With the phonons' own scattering they differed by 39%, with no sign wrong, in the 14 that gave a value. Most of the measurements are of films or were read off figures, and three doubtful ones were left out. Other studies of three of our worst misses, which we looked for only afterwards, differ from those used by up to tenfold and lie nearer to ours, so these figures may overstate our errors up to twofold.", "series": ["Crystals in Fd-3m with 4 Be and 2 X in the primitive cell: Hall coefficients"], "doubts": ["Some of these results are doubtful; see the notes after them."], "with_the_phonons'_scattering": "Its phonons weren't calculated, so its stability is unchecked too.", "Hall_coefficient_at_295_K_for_assumed_scattering_1e-10_m3_C": {"r²SCAN": {"equal_mean_free_paths": 0.471, "equal_relaxation_times": -0.214}, "PBEsol": {"equal_mean_free_paths": 0.449, "equal_relaxation_times": -0.219}, "LAK": {"equal_mean_free_paths": 0.357, "equal_relaxation_times": -0.252}, "HSE06": {"equal_mean_free_paths": 0.369, "equal_relaxation_times": -0.601}}, "its_mean_for_equal_paths": {"sign": "All 4 methods with a value have it positive, though they share that assumption.", "range_across_methods_1e-10_m3_C": 0.114, "as_percent_of_their_mean_size": 28.0, "equal_times_give_the_opposite_sign_in": ["r²SCAN", "PBEsol", "LAK", "HSE06"]}, "by_band_in_r²SCAN_for_equal_paths": {"about": "The bands near the Fermi level, upwards in energy, but for those with next to no part. Two that a screw axis sticks together on a face of the zone count as one.", "bands": [{"percent_of_the_conductivity": 2.1, "part_of_the_mean_Hall_coefficient_1e-10_m3_C": 0.318}, {"percent_of_the_conductivity": 5.9, "part_of_the_mean_Hall_coefficient_1e-10_m3_C": 0.855}, {"percent_of_the_conductivity": 41.4, "part_of_the_mean_Hall_coefficient_1e-10_m3_C": 2.23}, {"percent_of_the_conductivity": 50.6, "part_of_the_mean_Hall_coefficient_1e-10_m3_C": -2.94}]}, "magnetoresistance": {"about": "The rise of the resistivity in a field, in % and to no finer than 0.001, for equal paths. It depends only on the field times the path. A mean is over fields and currents along x, y and z. These values have no lab check.", "transverse_mean": {"r²SCAN": {"100 T nm": 1.3, "1000 T nm": 38.0}, "PBEsol": {"100 T nm": 1.3, "1000 T nm": 37.0}, "LAK": {"100 T nm": 1.3, "1000 T nm": 37.0}, "HSE06": {"100 T nm": 1.4, "1000 T nm": 39.0}}, "longitudinal_mean": {"r²SCAN": {"100 T nm": 0.61, "1000 T nm": 9.9}, "PBEsol": {"100 T nm": 0.61, "1000 T nm": 10.0}, "LAK": {"100 T nm": 0.61, "1000 T nm": 9.8}, "HSE06": {"100 T nm": 0.65, "1000 T nm": 11.0}}}, "Fermi_surface": {"r²SCAN": {"rho_lambda_1e-16_ohm_m2": 13.3, "mean_speed_1e5_m_s": 9.41, "ballistic_conductance_1e15_S_m2": {"(001)": 0.573, "(110)": 0.56, "(111)": 0.552}}, "PBEsol": {"rho_lambda_1e-16_ohm_m2": 13.3, "mean_speed_1e5_m_s": 8.94, "ballistic_conductance_1e15_S_m2": {"(001)": 0.574, "(110)": 0.561, "(111)": 0.553}}, "LAK": {"rho_lambda_1e-16_ohm_m2": 13.4, "mean_speed_1e5_m_s": 9.37, "ballistic_conductance_1e15_S_m2": {"(001)": 0.569, "(110)": 0.557, "(111)": 0.549}}, "HSE06": {"rho_lambda_1e-16_ohm_m2": 13.1, "mean_speed_1e5_m_s": 10.8, "ballistic_conductance_1e15_S_m2": {"(001)": 0.581, "(110)": 0.569, "(111)": 0.561}}}, "at_0_K": {"Hall_coefficient_1e-10_m3_C": {"r²SCAN": {"equal_mean_free_paths": 0.476, "equal_relaxation_times": -0.212}}, "largest_change_of_a_component_with_finer_meshes_and_sheets_in_r²SCAN": {"equal_mean_free_paths": {"1e-10_m3_C": 0.002, "percent_of_the_largest_component": 0.4}, "equal_relaxation_times": {"1e-10_m3_C": 0.001, "percent_of_the_largest_component": 0.4}}}, "copper_calculated_likewise": {"Hall_coefficient_at_295_K_1e-10_m3_C": {"with_the_phonons'_scattering": {"r²SCAN": -0.399, "PBEsol": -0.389, "RPBE": -0.477}, "equal_mean_free_paths": {"r²SCAN": -0.357, "PBEsol": -0.358, "LAK": -0.35, "HSE06": -0.375}, "equal_relaxation_times": {"r²SCAN": -0.452, "PBEsol": -0.453, "LAK": -0.444, "HSE06": -0.472}}, "transverse_magnetoresistance_at_100_T_nm_percent": {"r²SCAN": 0.027, "PBEsol": 0.027, "LAK": 0.027, "HSE06": 0.028}}, "structure_in_r²SCAN": {"conventional_cell": {"lengths_A": [5.9614, 5.9614, 5.9614], "angles_deg": [90.0, 90.0, 90.0]}, "primitive_vectors_A": [[0.0, 2.9807, 2.9807], [2.9807, 0.0, 2.9807], [2.9807, 2.9807, 0.0]], "fractional_sites": [["Cu", 0.75, 0.75, 0.75], ["Cu", 0.5, 0.5, 0.5], ["Be", 0.125, 0.125, 0.125], ["Be", 0.125, 0.125, 0.625], ["Be", 0.125, 0.625, 0.125], ["Be", 0.625, 0.125, 0.125]]}, "notes_on_the_results": {"doubts": ["The mean Hall coefficient's sign depends on the scattering: r²SCAN's for equal paths is the opposite of that for equal times, and so may be wrong.", "In r²SCAN its bands' parts of the mean Hall coefficient for equal paths nearly cancel, so unequal scattering could change even its sign."]}, "run_times": ["r²SCAN relaxation of the crystal, with a search for lower electronic states, in our DFT code (6 atoms): 22 s on 32 vCPUs (Intel Xeon).", "r²SCAN Fermi sheets at 295 K, with their orbits in a magnetic field, in our DFT code (6 atoms): 812 s on 16 vCPUs (Intel Xeon).", "r²SCAN Fermi sheets at 0 K, with their orbits in a magnetic field, in our DFT code, 2 runs (6 atoms): 27 to 143 s each on 16 vCPUs (Intel Xeon).", "PBEsol Fermi sheets at 295 K, with their orbits in a magnetic field, in our DFT code (6 atoms): 383 s on 16 vCPUs (Intel Xeon).", "LAK Fermi sheets at 295 K, with their orbits in a magnetic field, in our DFT code (6 atoms): 272 s on 16 vCPUs (Intel Xeon).", "HSE06 Fermi sheets at 295 K, with their orbits in a magnetic field, in our DFT code (6 atoms): 342 s on 16 vCPUs (Intel Xeon)."]}